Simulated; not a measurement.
{"formula": "Ti3Al", "space_group": "Pmmn", "property": "orbital make-up of the electronic states", "method": {"name": "r²SCAN, with Löwdin's projections of the states", "program": "our DFT code", "known_error": "In our tests on 61 crystals, our DFT code and VASP agreed within 0.05 eV on a centre and 1 point on a share nine times in ten, but another choice of orbitals often changes a share by 10 to 60% of itself, and typically moves a centre by 0.1 eV, or by 0.3 for an early metal's d and 0.7 for a metal's p."}, "notes": ["Our DFT code projects the states on free atoms' orbitals, made orthogonal by Löwdin's method, and our own script averages over energy, so counts and shares are approximate.", "A shell's centre is the mean energy of the middle 80% of its filled states, over all its element's atoms, and its marks are the means around their 10% and 90% points. Its count includes its share of the bonds, so a formally empty shell has one too.", "Energies are from the Fermi level, and states are counted down to −17 eV. A shell may have gaps between its marks, so its centre is a mean and needn't be a level. Weight in a distant band can pull a mark far out, and the centre too.", "Densities of states are of both spins, and are converged to about 5%, except beside narrow peaks and in dips. Those at the Fermi level are averaged over about 0.1 eV, so beside a steep edge they take in its tail.", "The rest of the states lies in shells that aren't named, such as most elements' outer s, or in no orbital, as between the atoms. Most metals' empty p shells aren't projected on, so their neighbours' counts and shares take in part of that weight."], "caution": "The crystal's structure or ground state is in some doubt; see the notes after the results.", "structure": {"origin_choice": 2, "cell": {"a": 4.642, "b": 5.589, "c": 5.149}, "sites": [["Ti", "2a", 0.25, 0.25, 0.1387], ["Ti", "4e", 0.25, 0.0024, 0.6524], ["Al", "2b", 0.25, 0.75, 0.1644]], "relaxed_in": "r²SCAN", "starting_structure": "a calculated one from the Open Quantum Materials Database"}, "values": {"filled_shells": {"Ti 3d": {"electrons_per_atom": 2.9, "centre_eV": -1.29, "lower_mark_eV": -3.1, "upper_mark_eV": -0.3}, "Al 3p": {"electrons_per_atom": 2.7, "centre_eV": -2.41, "lower_mark_eV": -4.2, "upper_mark_eV": -0.8}}, "states_at_the_fermi_level_per_eV_per_atom": 0.77, "mean_states_per_eV_per_atom_in_ranges_from_the_fermi_level": {"−1.5 to 0 eV": 1.13, "−0.3 to 0 eV": 0.65, "0 to 0.3 eV": 0.88, "0 to 1.5 eV": 1.16}, "shares_at_the_fermi_level_percent": {"Ti 3d": 87, "Al 3p": 7, "the rest": 6}, "states_at_the_fermi_level_per_eV_per_atom_of_its_element": {"Ti 3d": 0.89, "Al 3p": 0.21}}, "ground_state": {"method": "r²SCAN", "program": "our DFT code", "energy_above_hull_meV_per_atom": 13, "magnetic_order": "antiferromagnetic"}, "notes_on_the_results": {"notes": ["Within 1.5 eV of the Fermi level the density of states, per eV and atom and averaged over about 0.1 eV, is highest (1.62) at −1.20 eV. It stays above half of that from −1.38 to −0.28 eV. Within 1.5 eV of the Fermi level it is lowest (0.58) at the lower end of that range.", "The remaining notes are on the crystal's structure and ground state.", "The crystal lies 13 meV per atom above another structure of this formula, one from the Materials Project in space group P6_3/mmc.", "DFT often gives a metal weak moments that the real one lacks, so this one's may not be real."]}, "run_times": {"this_property": ["Our DFT code, r²SCAN single point with density of states (8 atoms, 392 k-points, 2,184-point k-mesh for the density of states, spin-polarised): 67 s on 16 vCPUs (AMD EPYC)."]}}